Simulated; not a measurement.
{"formula": "Cs2BaTa2O7", "space_group": "I4/mmm", "property": "refractive index and optical absorption", "method": {"name": "r²SCAN by independent particles, moved to HSE06's gap, without excitons, local fields, phonons or spin–orbit coupling", "program": "dft", "known_error": "In our tests on 54 crystals with direct gaps over 1.2 eV, it missed the refractive index measured below the gap by 3% on average, while Abbe numbers were about a quarter too high, and absorption near the edge was often only half the measured."}, "notes": ["The onsets share the error of HSE06's gap. In our tests on 25 oxides of early transition metals to which it gave 2 to 4 eV, HSE06 missed the measured gap, mostly an edge of absorption, by 0.4 eV on average, and was usually too wide.", "Coordinates of k are in the reciprocal axes of the conventional cell.", "The remaining notes are on the crystal's structure and ground state.", "The gap in r²SCAN is typically 20 to 30% too narrow, by our tests."], "caution": "Some of these results are doubtful; see the notes after them.", "values": {"refractive_index_at_long_wavelengths": 2.0, "electronic_permittivity": 4.0, "refractive_index_at_589_nm": 2.04, "refractive_index_at_589_nm_by_polarisation": {"across c": 2.03, "along c": 2.07}, "birefringence_at_long_wavelengths": 0.036, "birefringence_at_589_nm": 0.035, "abbe_number": 32, "onset_of_direct_absorption_at_1_per_μm_eV": 4.65, "onset_above_band_gap_eV": 1.09, "onset_of_direct_absorption_at_10_per_μm_eV": 5.17, "direct_absorption_at_589_nm_per_μm": 0, "efficiency_of_an_ideal_solar_cell_0.5_μm_thick_by_direct_absorption_percent": 0.0}, "structure": {"cell": {"a": 4.05, "c": 24.194}, "sites": [["Cs", "4e", 0, 0, 0.1914], ["Ba", "2a", 0, 0, 0], ["Ta", "4e", 0, 0, 0.4113], ["O", "2b", 0, 0, 0.5], ["O", "4e", 0, 0, 0.3351], ["O", "8g", 0, 0.5, 0.0824]], "relaxed_in": "r²SCAN", "starting_structure": "a calculated one from the Alexandria database"}, "ground_state": {"method": "r²SCAN", "program": "dft", "energy_above_hull_meV_per_atom": 0, "magnetic_order": "none"}, "notes_on_the_results": {"notes": ["Every transition is moved up by 0.98 eV, which makes the least direct gap 3.97 eV, as in HSE06. The band gap in HSE06 is 3.56 eV, and without phonons nothing is absorbed between the two.", "The transition across r²SCAN's least direct gap, at the zone-boundary point k = (0, 0, 1), is weak: its Kane energy 2|p|²/m is 0.17 eV, as a mean over polarisations (0.26 across c and 0.00 along c). That is summed over the 2 transitions within about 0.03 eV of the lowest. The first transition at that point whose mean Kane energy is 1 eV or more lies 0.69 eV higher.", "Direct absorption that is under 1 per μm, but can still matter in a thick piece, begins at the least direct gap of 3.97 eV.", "Some polarisation reaches 1 per μm at 4.65 eV, and at 5.50 eV all of them do, a spread of 0.86 eV. By axis, it is first reached at 4.65 eV across c and 5.50 eV along c.", "Up to 11 eV, the mean ε₂, smoothed by 0.1 eV, has a peak of 5.5 at 7.3 eV.", "Spin–orbit coupling, which is left out, narrows the least direct gap by 0.08 eV, and may move the onsets by as much."]}, "run_times": {"this_property": ["HSE06 single point with band energies (12 atoms, 49 k-points, bands at 4 k-points): 13 s on 16 vCPUs (AMD EPYC).", "r²SCAN single point with independent-particle optics (12 atoms, 100 k-points, 50-point k-mesh for the optics, 104 bands, k·p interpolation between the k-points): 63 s on 4 vCPUs (Intel Xeon).", "r²SCAN single point with independent-particle optics (12 atoms, 100 k-points, 1 k-point for the optics, 36 empty bands): 17 s on 4 vCPUs (Intel Xeon).", "Together these used 8.8 vCPU-minutes."]}}